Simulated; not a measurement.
{"material": "amorphous SiO₂/largely crystalline HfO₂ with an oxide layer of 75% C and 25% Dy", "family": "dipole layers between amorphous silica and largely crystalline hafnia", "design": {"dopant": "Dy", "codopant": "C", "share": 75}, "added_cations_1e14_per_cm2": {"C": 5.44, "Dy": 1.81}, "method": "Learned potentials made this structure. NEP89 quenched the two films, and PET-MAD relaxed them, and then, with every mass set to 25 u, melted the middle of the stack at 5000 K, held it at 3200 K for 4.5 ps, cooled it to 1400 K in 9 ps and then to 100 K, and relaxed it. r²SCAN in our DFT code at 500 eV (PAW, Γ point, dipole correction) then relaxed it for up to 12 steps, towards 0.12 eV/Å. Atoms tagged 0 stayed where the potentials put them, and those tagged 2 moved as one body. The undoped stacks' and crystalline oxides' values were calculated beforehand in our DFT code, with the same PAW files. A threshold shift is the vacuum step of a blank, which is the same stack with a layer of HfO₂, less this stack's. The learned potential is poor for open 4f shells, so it melted Y in place of Dy, and only the DFT relaxation tells the two apart. There Dy is trivalent, with its 4f electrons held in the core, so their levels are left out of the gap. In trials with C alone, no chain of bonds joined the silica to the hafnia in 12 of 16 cells. The shift of such a cell is that of two separate faces with the oxide between them, and not of a bonded gate stack. About half of the carbon was free CO₂.", "check_against_measurements": "This method missed its check: for six elements, differences between mean shifts were 0.32 V off, where 0.25 was allowed and predicting no change gives 0.44. That supports a large change's direction, and not its size. The other quantities are unchecked. No measured shift was compared for C. Measured with Dy alone, in other stacks: about −0.25 V from a 1 nm cap, of which an unknown share reached the interface (Van Elshocht et al., Journal of Vacuum Science and Technology B 27, 209, 2009).", "limits": "There is no silicon channel, gate metal or fixed charge, and the layer was put at the interface by hand. The potentials have no explicit long-range electrostatics. PET-MAD's energies favour large dipoles more than r²SCAN's do, so it probably exaggerates differences between layers. The slab's free faces can set its gap. The melt's height is fixed by an assumed volume for each oxide, which the added thickness mostly repeats.", "note": "This is one small glass. Its step scatters from glass to glass by 0.6 to 1.2 V, depending on the layer, so only the mean of many is a prediction. A state's shares are as our DFT code divides it among the atoms, and another division would give other shares.", "caution": "Some of these results are doubtful; see the notes after them.", "zero_of_the_shifts": "The blank only adds HfO₂ to HfO₂, which should shift nothing, yet its vacuum step lies 0.26 ± 0.05 V from that of the stack with no layer, for an unknown cause. So the zero of these shifts is unsure by about that much, and those from the blank were mostly more negative than the measured ones.", "r2SCAN": {"vacuum_step_hafnia_less_silica_eV": -2.457, "slab_gap_eV": 3.669, "highest_filled_state_shares": {"O": 0.95, "Si": 0.03, "Hf": 0.0, "C": 0.0, "Dy": 0.01}, "lowest_empty_state_shares": {"O": 0.39, "Si": 0.0, "Hf": 0.59, "C": 0.01, "Dy": 0.0}, "threshold_shift_V": 1.723, "largest_force_left_eV_per_angstrom": 0.611, "dopants": {"C": {"effective_coordination_number": 2.42, "oxygen_bond_angstrom": 1.217, "share_of_its_oxygens_on_Si": 0.07, "share_of_its_oxygens_on_Hf": 0.4}, "Dy": {"effective_coordination_number": 5.28, "oxygen_bond_angstrom": 2.229, "share_of_its_oxygens_on_Si": 0.36, "share_of_its_oxygens_on_Hf": 0.45}}, "Si_O_Si_bridges": 44, "oxygens_on_one_Si": 8, "O_O_bonds": 0}, "structure_from_the_learned_potentials": {"cell_angstrom": [10.5, 10.5, 30.0], "elements": "O O Si O O O O O O O Si O O O Si Si O O Si Si O O Si Si O O Si O Si Si O Si Si Si Si Si O Si Si O Si O Si O O O O O Si O O O O O O Si O O O O O O O Si O O Si O O O O O O Hf Hf Hf O O O Hf O O O O O Hf O O O Hf Hf Hf O O O Hf O O O O O Hf O O O O O O O Hf O O O O Hf O Hf O O Hf Hf O O O Hf O O O O O Hf O Hf Hf Hf Hf O Hf O O O Hf O Hf C O O O C O C O O C O O C O O O Dy O O O Dy O C", "tags": "10100010110100101111011010000011100011111111101011110000100000100001011122112221211122111112122221211212212122121111121221112222222111121112222111111111111111111111111", "positions_angstrom": [[8.391, 8.652, 10.061], [10.096, 2.97, 6.096], [0.833, 10.219, 11.285], [10.276, 7.886, 8.219], [8.275, 9.634, 7.576], [0.673, 5.413, 7.338], [6.292, 1.633, 12.364], [6.567, 9.819, 5.431], [0.586, 5.927, 9.652], [0.771, 1.244, 11.846], [7.968, 6.648, 6.445], [6.016, 6.835, 12.997], [10.433, 0.871, 7.64], [6.603, 4.826, 8.437], [5.952, 8.455, 13.032], [10.237, 1.318, 6.086], [5.766, 4.067, 12.905], [7.175, 3.1, 10.444], [7.673, 1.995, 11.54], [1.104, 5.307, 17.67], [8.426, 7.992, 5.589], [4.136, 0.319, 10.234], [5.236, 5.545, 12.387], [3.906, 7.888, 7.995], [0.173, 3.99, 17.759], [9.047, 0.356, 5.462], [1.273, 0.52, 8.472], [5.052, 3.951, 6.615], [8.095, 9.594, 5.963], [8.754, 8.41, 8.528], [3.686, 5.534, 12.842], [3.765, 9.367, 10.843], [3.591, 1.8, 9.912], [2.573, 0.771, 5.932], [4.541, 2.48, 7.066], [5.128, 10.182, 6.096], [2.281, 9.493, 11.562], [0.074, 2.709, 12.199], [8.462, 9.552, 11.4], [7.418, 9.034, 12.532], [7.016, 4.688, 10.003], [4.818, 8.949, 11.973], [5.065, 2.674, 12.476], [3.978, 2.666, 11.253], [8.946, 2.486, 12.433], [2.347, 10.496, 7.367], [5.824, 5.448, 10.828], [4.578, 6.407, 7.846], [10.003, 4.665, 9.827], [0.854, 3.411, 13.405], [8.537, 5.27, 10.253], [8.124, 0.568, 10.913], [7.896, 7.128, 8.014], [5.435, 1.147, 6.778], [3.135, 2.264, 6.27], [9.962, 4.317, 7.058], [4.002, 3.496, 15.674], [4.354, 2.448, 8.673], [2.32, 7.533, 7.756], [6.473, 6.124, 6.088], [8.878, 5.3, 6.335], [1.109, 0.936, 5.251], [3.916, 8.38, 9.552], [0.96, 6.769, 8.232], [9.624, 3.639, 8.505], [4.681, 8.892, 6.981], [5.628, 5.337, 7.238], [2.05, 1.694, 9.353], [3.78, 10.468, 5.172], [10.023, 9.472, 11.919], [5.591, 1.949, 15.381], [0.72, 10.067, 9.654], [5.819, 5.609, 22.817], [7.074, 2.107, 24.399], [6.396, 1.637, 17.275], [6.255, 2.082, 20.764], [8.542, 5.611, 23.004], [5.819, 2.108, 22.817], [5.782, 0.358, 24.774], [3.69, 6.967, 19.169], [5.78, 7.364, 24.773], [2.779, 2.417, 19.755], [7.964, 2.242, 19.746], [10.044, 7.265, 21.132], [0.527, 3.86, 24.765], [9.658, 7.359, 23.292], [1.978, 0.11, 20.235], [7.604, 3.163, 17.329], [9.938, 9.206, 19.182], [3.793, 0.402, 19.196], [8.781, 0.402, 19.354], [7.076, 9.106, 24.399], [9.808, 7.125, 14.225], [3.294, 2.11, 23.013], [5.822, 9.104, 22.815], [9.656, 3.859, 23.291], [0.528, 0.359, 24.766], [7.257, 7.681, 20.392], [8.544, 9.108, 23.005], [7.213, 0.076, 20.648], [7.684, 0.243, 17.703], [4.406, 7.362, 23.303], [5.167, 5.698, 19.184], [8.223, 7.357, 24.822], [2.968, 3.859, 24.825], [4.449, 9.017, 19.371], [5.78, 3.862, 24.774], [10.18, 3.891, 20.78], [8.221, 3.859, 24.817], [1.818, 9.108, 24.398], [8.099, 5.371, 19.451], [0.526, 7.359, 24.766], [4.75, 0.007, 17.25], [10.038, 0.409, 21.205], [6.433, 5.737, 20.66], [6.858, 8.001, 17.434], [0.766, 2.046, 20.622], [0.57, 5.603, 22.809], [6.785, 3.895, 21.231], [1.82, 5.607, 24.397], [7.075, 5.609, 24.398], [4.757, 7.272, 21.207], [4.668, 0.452, 21.101], [8.087, 6.249, 16.797], [9.657, 0.36, 23.293], [3.291, 9.112, 23.013], [2.967, 0.36, 24.828], [3.292, 5.611, 23.011], [0.566, 2.107, 22.811], [8.223, 0.358, 24.82], [4.408, 0.36, 23.304], [10.262, 1.77, 18.977], [5.153, 8.666, 16.463], [0.736, 9.06, 20.702], [5.881, 9.034, 20.795], [4.408, 3.862, 23.302], [2.045, 7.486, 20.444], [8.916, 3.706, 18.704], [3.691, 7.671, 17.292], [0.568, 9.104, 22.811], [8.54, 2.108, 23.004], [1.82, 2.109, 24.397], [2.966, 7.359, 24.826], [0.809, 5.749, 20.569], [4.585, 2.618, 15.017], [5.284, 1.86, 18.956], [1.618, 5.561, 16.187], [2.287, 5.378, 18.88], [9.677, 7.862, 15.101], [2.149, 3.934, 21.168], [3.13, 3.319, 20.619], [1.982, 10.418, 17.58], [2.104, 9.596, 15.42], [6.994, 6.838, 16.668], [4.317, 3.496, 21.006], [4.073, 2.343, 13.791], [2.052, 10.002, 16.493], [1.523, 2.223, 15.856], [5.548, 8.955, 14.53], [0.134, 6.332, 18.611], [2.39, 4.57, 14.361], [0.162, 3.672, 10.896], [6.008, 6.605, 15.95], [9.775, 1.736, 15.591], [8.718, 7.369, 18.741], [9.563, 8.614, 15.985], [0.385, 2.015, 15.713]]}, "structure_after_r2SCAN": {"cell_angstrom": [10.5, 10.5, 30.0], "elements": "O O Si O O O O O O O Si O O O Si Si O O Si Si O O Si Si O O Si O Si Si O Si Si Si Si Si O Si Si O Si O Si O O O O O Si O O O O O O Si O O O O O O O Si O O Si O O O O O O Hf Hf Hf O O O Hf O O O O O Hf O O O Hf Hf Hf O O O Hf O O O O O Hf O O O O O O O Hf O O O O Hf O Hf O O Hf Hf O O O Hf O O O O O Hf O Hf Hf Hf Hf O Hf O O O Hf O Hf C O O O C O C O O C O O C O O O Dy O O O Dy O C", "tags": "10100010110100101111011010000011100011111111101011110000100000100001011122112221211122111112122221211212212122121111121221112222222111121112222111111111111111111111111", "positions_angstrom": [[8.393, 8.616, 10.058], [10.096, 2.97, 6.096], [0.85, 10.174, 11.261], [10.276, 7.886, 8.219], [8.275, 9.634, 7.576], [0.673, 5.413, 7.338], [6.285, 1.614, 12.323], [6.567, 9.819, 5.431], [0.59, 5.918, 9.652], [0.758, 1.199, 11.796], [7.968, 6.648, 6.445], [6.068, 6.795, 12.845], [10.433, 0.871, 7.64], [6.603, 4.826, 8.437], [6.008, 8.4, 12.934], [10.237, 1.318, 6.086], [5.765, 4.059, 12.86], [7.183, 3.055, 10.389], [7.665, 1.955, 11.487], [1.457, 4.723, 17.344], [8.426, 7.992, 5.589], [4.103, 0.322, 10.232], [5.259, 5.519, 12.269], [3.906, 7.888, 7.995], [0.613, 3.358, 17.288], [9.047, 0.356, 5.462], [1.273, 0.52, 8.472], [5.052, 3.951, 6.615], [8.095, 9.594, 5.963], [8.754, 8.41, 8.528], [3.696, 5.552, 12.615], [3.769, 9.359, 10.833], [3.569, 1.801, 9.891], [2.573, 0.771, 5.932], [4.541, 2.48, 7.066], [5.128, 10.182, 6.096], [2.291, 9.456, 11.564], [0.05, 2.646, 12.158], [8.49, 9.532, 11.372], [7.457, 9.019, 12.498], [7.049, 4.646, 9.967], [4.845, 8.959, 11.95], [5.069, 2.669, 12.422], [3.967, 2.676, 11.221], [8.926, 2.446, 12.387], [2.347, 10.496, 7.367], [5.836, 5.389, 10.744], [4.578, 6.407, 7.846], [10.019, 4.652, 9.825], [0.822, 3.277, 13.399], [8.55, 5.239, 10.263], [8.129, 0.533, 10.867], [7.896, 7.128, 8.014], [5.435, 1.147, 6.778], [3.135, 2.264, 6.27], [9.962, 4.317, 7.058], [3.889, 3.486, 15.605], [4.354, 2.448, 8.673], [2.32, 7.533, 7.756], [6.473, 6.124, 6.088], [8.878, 5.3, 6.335], [1.109, 0.936, 5.251], [3.924, 8.374, 9.55], [0.96, 6.769, 8.232], [9.624, 3.639, 8.505], [4.681, 8.892, 6.981], [5.628, 5.337, 7.238], [2.029, 1.707, 9.343], [3.78, 10.468, 5.172], [10.042, 9.43, 11.895], [5.529, 1.972, 15.342], [0.749, 10.031, 9.634], [6.259, 4.981, 22.401], [7.513, 1.479, 23.983], [6.695, 1.191, 16.848], [6.755, 1.449, 20.368], [8.982, 4.983, 22.588], [6.259, 1.48, 22.4], [6.221, -0.27, 24.357], [4.079, 6.353, 18.762], [6.22, 6.736, 24.357], [3.212, 1.81, 19.364], [8.499, 1.627, 19.419], [10.466, 6.664, 20.747], [0.967, 3.232, 24.349], [10.098, 6.732, 22.876], [2.394, -0.504, 19.811], [7.984, 2.624, 17.006], [10.319, 8.585, 18.744], [4.228, -0.145, 18.821], [9.176, -0.198, 18.806], [7.516, 8.478, 23.983], [11.242, 6.475, 13.717], [3.734, 1.482, 22.597], [6.262, 8.477, 22.399], [10.096, 3.232, 22.875], [0.967, -0.269, 24.35], [7.676, 7.001, 20.087], [8.983, 8.481, 22.589], [7.654, -0.59, 20.134], [7.991, -0.256, 17.226], [4.846, 6.734, 22.887], [5.545, 5.073, 18.757], [8.663, 6.73, 24.406], [3.408, 3.232, 24.409], [4.971, 8.433, 18.861], [6.22, 3.234, 24.358], [10.606, 3.27, 20.358], [8.661, 3.232, 24.401], [2.258, 8.48, 23.982], [8.447, 4.724, 19.047], [0.966, 6.732, 24.35], [5.044, -0.379, 16.926], [10.455, -0.218, 20.771], [6.808, 5.086, 20.238], [7.289, 7.494, 17.209], [1.17, 1.392, 20.175], [1.01, 4.976, 22.393], [7.211, 3.266, 20.846], [2.26, 4.979, 23.981], [7.515, 4.982, 23.982], [5.133, 6.672, 20.779], [5.121, -0.191, 20.702], [8.498, 5.794, 16.392], [10.097, -0.268, 22.877], [3.731, 8.484, 22.597], [3.407, -0.268, 24.412], [3.732, 4.983, 22.595], [1.006, 1.48, 22.395], [8.663, -0.27, 24.404], [4.848, -0.268, 22.888], [10.72, 1.132, 18.509], [5.527, 8.202, 16.334], [1.113, 8.46, 20.272], [6.321, 8.4, 20.368], [4.848, 3.234, 22.886], [2.438, 6.905, 20.007], [9.375, 3.115, 18.314], [4.048, 7.086, 16.921], [1.008, 8.477, 22.395], [8.98, 1.481, 22.588], [2.26, 1.481, 23.981], [3.406, 6.732, 24.41], [1.247, 5.126, 20.221], [4.515, 2.631, 14.968], [5.745, 1.343, 18.614], [1.816, 5.347, 15.953], [2.674, 4.771, 18.508], [10.888, 7.056, 14.656], [2.575, 3.327, 20.78], [3.553, 2.717, 20.229], [2.322, 9.652, 17.143], [2.465, 9.01, 14.916], [7.427, 6.425, 16.31], [4.737, 2.89, 20.628], [4.05, 2.376, 13.718], [2.4, 9.33, 16.021], [1.851, 1.412, 15.399], [5.691, 8.804, 14.47], [0.437, 5.582, 18.364], [2.423, 4.514, 14.039], [0.176, 3.653, 10.891], [6.45, 6.296, 15.553], [10.059, 1.088, 15.188], [9.099, 6.724, 18.428], [10.52, 7.693, 15.546], [0.699, 1.288, 15.288]]}, "notes_on_the_results": {"known_limit": "Where our DFT code holds a lanthanide's 4f shell in the core, it uses pslibrary's PAW files with an added f projector. That projector was set by agreement with VASP, so a repeat in VASP isn't wholly independent. "}, "run_times": ["melt and quench of 2 cells with the learned potential PET-MAD, 64 runs (167 atoms): 2,157 to 5,094 s each on 4 vCPUs (AMD EPYC, Intel Xeon).", "r²SCAN relaxation in our DFT code, 122 runs (167 atoms): 182 to 1,385 s each on 16 vCPUs (AMD EPYC, Intel Xeon).", "HSE06 single point in our DFT code, 4 runs (167 atoms): 470 to 719 s each on 16 vCPUs (AMD EPYC).", "r²SCAN relaxation in our DFT code (167 atoms): 643 s on 16 vCPUs (AMD EPYC)."]}